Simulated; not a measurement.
{"formula": "RbGdP4O12", "space_group": "P2_1/c", "property": "Bader charges", "method": {"name": "r²SCAN, with Bader's analysis of the density", "program": "our DFT code", "known_error": "In our tests on over 100 crystals, our DFT code's and VASP's mean charges of an element differed by 0.01 e in the median, and by about 0.3 e at most, in perchlorates, where our DFT code's match a calculation with all the electrons."}, "notes": ["Sites are numbered by element in the order of the structure's list, and are given only where an element's atoms differ by 0.05 e or more.", "A Bader charge is not an oxidation state: in a salt it's usually smaller, and in an alloy it also counts how the atoms share the space.", "Our own script averages the atoms' charges, and gives any maximum of the density on a bond between two like atoms of a non-metal or metalloid to those atoms.", "The remaining notes are on the crystal's structure and ground state.", "The gap in r²SCAN is typically 20 to 30% too narrow, by our tests.", "r²SCAN can choose the wrong magnetic order, or give one to a crystal that really has none."], "caution": "The crystal's structure or ground state is in some doubt; see the notes after the results.", "structure": {"cell": {"a": 10.383, "b": 8.962, "c": 12.834, "beta": 124.71}, "sites": [["Rb", "4e", 0.2387, 0.0664, 0.0434], ["Gd", "4e", 0.3159, 0.7273, 0.8167], ["P", "4e", 0.0246, 0.0253, 0.2768], ["P", "4e", 0.1979, 0.6068, 0.0225], ["P", "4e", 0.3228, 0.172, 0.363], ["P", "4e", 0.3864, 0.0941, 0.7408], ["O", "4e", 0.0382, 0.5462, 0.8979], ["O", "4e", 0.0694, 0.5853, 0.7156], ["O", "4e", 0.1334, 0.5937, 0.3043], ["O", "4e", 0.154, 0.1558, 0.3401], ["O", "4e", 0.1614, 0.7092, 0.0938], ["O", "4e", 0.2647, 0.0496, 0.5958], ["O", "4e", 0.2761, 0.208, 0.7534], ["O", "4e", 0.2997, 0.6618, 0.9838], ["O", "4e", 0.3675, 0.0317, 0.3293], ["O", "4e", 0.4244, 0.5378, 0.3241], ["O", "4e", 0.4267, 0.2422, 0.4897], ["O", "4e", 0.482, 0.6798, 0.745]], "relaxed_in": "r²SCAN", "starting_structure": "a measured one from the Crystallography Open Database"}, "values": {"mean_charges_e": {"Rb": 0.91, "Gd": 2.36, "P": 3.87, "O": -1.56}, "charges_of_unlike_sites_e": {"O1": -1.59, "O2": -1.55, "O3": -1.55, "O4": -1.61, "O5": -1.54, "O6": -1.61, "O7": -1.61, "O8": -1.54, "O9": -1.54, "O10": -1.54, "O11": -1.54, "O12": -1.55}, "mean_basin_volumes_Å3": {"Rb": 27.1, "Gd": 14.0, "P": 2.9, "O": 15.8}}, "ground_state": {"method": "r²SCAN", "program": "our DFT code", "energy_above_hull_meV_per_atom": 0, "magnetic_order": "ferromagnetic", "kind_of_order_is_decided_in_this_method": false}, "notes_on_the_results": {"notes": ["The remaining notes are on the crystal's structure and ground state.", "The magnetic order is undecided, since the lowest states are too close to rank with confidence."]}, "run_times": {"this_property": ["Our DFT code, r²SCAN single point with Bader charges (72 atoms, 48 k-points, spin-polarised): 6.0 min on 16 vCPUs (Intel Xeon)."]}}